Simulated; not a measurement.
{"formula": "ScTa6C3S6", "space_group": "C2/m", "property": "optical response and colour of a metal", "method": {"name": "r²SCAN", "program": "dft", "known_error": "In our tests on 21 metals, its reflectance near 633 nm missed the measured one by 4 percentage points in the median, but by 19 to 28 in copper, TiN and AuAl₂, and in an earlier test by 38 in VN."}, "notes": ["The spectrum is that of independent particles, without local fields or spin–orbit coupling. The free electrons' damping isn't calculated, but taken as 0.1 eV. The transitions between bands are smeared by 0.1 eV, and their lifetimes, which would smooth peaks and dips, are left out.", "A reflectance is a flat surface's at normal incidence, and the colour is that of its mirror reflection in daylight. They and ε are means over polarisations. The film is free-standing and has that mean ε, and the sunlight is AM1.5G. The sphere is far smaller than the wavelength, and a value for a range is a mean over photon energy. The dip is the lowest clear local minimum from 390 to 750 nm, and its place is only rough.", "The lowest plasmon is taken as the first energy at which ε₁ rises through zero with an ε₂ under 2, or under 5 if that zero is sharp. The strongest peak of energy loss can lie far higher. Over 8 eV ε₁ often grazes zero, so the plasmon can be many eV wide, and another zero could have counted. Its energy hasn't been tested against measurement."], "structure": {"cell": {"a": 5.765, "b": 9.983, "c": 9.083, "beta": 102.24}, "sites": [["Sc", "2a", 0, 0, 0], ["Ta", "4i", 0.125, 0, 0.3759], ["Ta", "8j", 0.1248, 0.3335, 0.3738], ["C", "2d", 0, 0.5, 0.5], ["C", "4h", 0, 0.1681, 0.5], ["S", "4i", 0.2735, 0, 0.8128], ["S", "8j", 0.2303, 0.1679, 0.188]], "relaxed_in": "r²SCAN", "starting_structure": "a guess, made by putting other elements into another crystal's structure, and relaxing or resizing it with learned potentials"}, "values": {"unscreened_plasma_energy_of_free_electrons_eV": 3.88, "least_unscreened_plasma_energy_over_polarisations_eV": 1.2, "polarisation_of_plasmon_and_onset": "in the direction in which the crystal conducts best", "lowest_plasmon_eV": 21.96, "interband_onset_eV": null, "reflectance_percent": {"450 nm": 31, "550 nm": 33, "633 nm": 36, "650 nm": 38}, "permittivity_at_633_nm": {"ε1": 4.9, "ε2": 7.2}, "dip_in_reflectance": {"wavelength_nm": 470, "reflectance_percent": 30}, "interband_ε2": {"0.5 eV": 30, "0.75 eV": 16, "1 eV": 13, "1.25 eV": 12, "1.5 eV": 9.1, "2 eV": 7.1, "3 eV": 9.6, "5 eV": 9.1}, "colour_CIELAB": {"L*": 64, "a*": 2, "b*": 2, "C*": 3}, "sunlight_absorbed_by_an_opaque_piece_percent": 52, "daylight_through_a_10_nm_film_percent": 47, "width_of_hyperbolic_range_eV": 0.74, "absorption_of_a_small_sphere_in_water_um2_per_um3": {"400 to 700 nm": 17, "700 to 1350 nm": 9.2}, "mean_interband_ε2_from_800_to_2500_nm": 14}, "ground_state": {"method": "r²SCAN", "program": "dft", "energy_above_hull_meV_per_atom": 18, "magnetic_order": "none"}, "notes_on_the_results": {"notes": ["The free electrons' plasma energy is 3.88 eV (4.7 along a, 4.7 along b and 1.2 perpendicular to the ab plane). The plasmon is given for light polarised in the direction in which the crystal conducts best. That polarisation's ε₁ first rises through zero at 1.96 eV, but with an ε₂ of 5.8 that is too damped to count as a plasmon. The lowest zero that is sharp, or has little loss, is the plasmon at 21.96 eV.", "Up to 8 eV, the mean ε₂ of the transitions between bands has a local peak of 10 at 3.2 eV. For light polarised in the direction in which the crystal conducts best, the ε₂ of the transitions between bands is already over 1 at 0.3 eV, the lowest energy that is looked at, so no onset is given. A clear window, in which it stays under 1 just above the plasmon, is looked for only where the plasmon lies under 5 eV.", "At 633 nm, by axis, ε is −0.28 + 5.9i along b, 0.04 + 5.8i along a and 15 + 9.9i perpendicular to the ab plane. Depending on the polarisation, the reflectance runs from 33 to 40%, a contrast of 7 points.", "Between 0.5 and 5 eV, a small sphere of it in water absorbs with its most prominent peak at 1.84 eV, where its cross-section for each volume is 21 μm² per μm³ and ε is −1.6 + 6.1i for the polarisation that absorbs most. By 5 eV that cross-section has risen further, to 35. The sphere's plasmon needs ε₁ near −3.5 and a small ε₂.", "From 0.43 eV to 1.17 eV the crystal is hyperbolic: ε₁ is negative for one polarisation and positive for another, and in both larger in size than ε₂. The loss matters least at 0.64 eV, where ε is −57 + 34i along a and 15 + 7.0i perpendicular to the ab plane. Its lower end is set by the positive ε₁, and just beyond it ε is 10 + 11i perpendicular to the ab plane. Its upper end is set by the negative ε₁, and just beyond it ε is −13 + 13i along b."]}, "run_times": {"this_property": ["r²SCAN single point with independent-particle optics (16 atoms, 288 k-points, 144-point k-mesh for the optics, 182 bands, k·p interpolation between the k-points): 66 s on 16 vCPUs (AMD EPYC)."]}}